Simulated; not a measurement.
{"formula": "Al4B6O15", "space_group": "R3", "property": "point defect", "of": {"defect": "Ho on Al's site", "site": ["Al", "9b", 0.0243, 0.7675, 0.0578]}, "method": {"name": "HSE06 supercell at one k-point, with the atoms held where r²SCAN left them after a search in PBEsol, and corrected for its size, with the 4f electrons of Ho held in the core, as many as Ho³⁺ has", "program": "VASP 6.6.1, with our DFT code for the band gap and the permittivities, and pydefect 0.10.1 for the correction", "known_error": "This sort of defect wasn't checked systematically, but donors' levels deeper than 0.1 eV were 0.3 eV from measured ones on average, and anion vacancies' 0.5 eV; any level at which the 4f shell of Ho gains or loses an electron is missing, and so is any charge that needs one; it binds localised holes less deeply than our study in r²SCAN, by up to 2 eV in the widest gaps."}, "notes": ["VASP then ran HSE06 on six of the defect's structures and on the perfect cell, with the atoms held. Those are the states that were stable in r²SCAN or might become so, and the hybrid hasn't tested any other charge. The valence-band top is the perfect cell's highest level, moved by r²SCAN's step from its k-point to the true top, and the gap of 7.8 eV is HSE06's by our DFT code.", "An electron that might trap itself beside it wasn't sought.", "The remaining notes are on the crystal's structure and ground state.", "The gap in r²SCAN is typically 20 to 30% too narrow, by our tests."], "caution": "Some of these results are doubtful; see the notes after them.", "values": {"stable_charges": null, "transition_levels": null}, "structure": {"cell": {"a": 11.44, "c": 6.48}, "sites": [["Al", "3a", 0, 0, 0], ["Al", "9b", 0.0243, 0.7675, 0.0578], ["B", "9b", 0.185, 0.0422, 0.3136], ["B", "9b", 0.1968, 0.1356, 0.6579], ["O", "9b", 0.0578, 0.155, 0.1805], ["O", "9b", 0.0702, 0.6844, 0.2594], ["O", "9b", 0.1549, 0.1176, 0.8594], ["O", "9b", 0.1622, 0.0274, 0.5254], ["O", "9b", 0.1748, 0.7979, 0.8999]], "relaxed_in": "r²SCAN", "starting_structure": "a calculated one from the Materials Project"}, "ground_state": {"method": "r²SCAN", "program": "our DFT code", "energy_above_hull_meV_per_atom": 0, "magnetic_order": "none"}, "notes_on_the_results": {"notes": ["Charges from +2 to −4 were calculated, in a supercell of 100 atoms whose images lie 10.9 Å apart. There, at one mean-value k-point, away from Γ, VASP relaxed 28 defect structures with PBEsol, and then, with r²SCAN, the best at each charge that the defect held. A relaxation stops, often at its first step in the second functional, once it is predicted to gain under 4 meV more in the first or 8 meV in the second, and that gain is counted. One that runs out of steps may have up to 50 meV left. The size correction (after Kumagai and Oba) uses a static permittivity of 5.2 to 6.0 by axis. Of two sites it is on the one that is lowest at a charge of 0, by 0.17 eV in PBEsol. Its other charges were started only there, and on another site its levels may differ.", "Its levels in HSE06 aren't settled, since the study in r²SCAN, with self-interaction taken out, traps a hole on it, and the hybrid binds it less than that study does, and by under 0.6 eV if at all, on a structure from that study.", "Counting from the valence-band top, the study from r²SCAN's energies, in the same gap, has (+1/0) at 1.23 eV; (0/−2) at 6.54 eV; (−2/−4) at 7.36 eV. That study's energy at a charge of +1 isn't plain r²SCAN's, whose self-interaction tends to spread a carrier. The trapped hole's energy is taken from its orbital, as calculated in the same structure without that carrier.", "These further numbers aren't settled. By HSE06's own states, at +1, 0, −1, −2, −3 and −4, (+1/0) lies 0.31 eV above the valence-band top, (0/−2) lies 1.15 eV below the conduction-band bottom and (−2/−4) lies 0.39 eV below the conduction-band bottom."]}, "run_times": {"this_property": ["Our DFT code, r²SCAN single point (25 atoms, 54 k-points): 15 s on 4 vCPUs (AMD EPYC).", "Our DFT code, HSE06 single point (25 atoms, 3×3×3 k-mesh): 25 s on 16 vCPUs (AMD EPYC).", "Our DFT code, r²SCAN single point with band energies (25 atoms, 80 k-points, bands at 4 k-points): 16 s on 4 vCPUs (AMD EPYC).", "Our DFT code, r²SCAN DFPT Γ-point phonons, permittivity and Born charges with their ground state (25 atoms, 54 k-points, further k-points of its own for the field's response): 46 s on 16 vCPUs (AMD EPYC).", "pydefect, finite-size charge corrections, 40 runs: 2 to 4 s each on 4 vCPUs, summing to 1.7 min.", "Its runs, timed or not, include those on the perfect crystal, and the semilocal search for the defect's structures."]}}